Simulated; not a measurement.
{"material": "amorphous Zn₀.₇La₀.₃O₀.₈₄N₀.₂₁ on 4H-SiC", "family": "amorphous insulators on GaN and silicon carbide", "design": {"channel": "4H-SiC", "host": "Zn", "guest": "La", "share": 0.3, "nitrogen": 0.2}, "what": "one periodic stack of amorphous Zn₀.₇La₀.₃O₀.₈₄N₀.₂₁ and 4H-SiC(0001), with two interfaces", "formula": "La17Zn40C120H24N15O55Si120", "method": "Quenched from the melt with the learned potential PET-MAD, and partly relaxed in r²SCAN with the channel's inner planes held. The barriers use this stack's line-up, HSE06 edges for the channel, and dielectric-dependent PBE0 edges for the vibrating glass. The channel is two mirrored halves, whose backs are capped with hydrogen and face each other across a gap.", "check_against_measurements": {"summary": "Barriers for holes were compared with 18 photoemission values from three groups, mostly of simple oxides on GaN. A change of insulator within one group's values was 0.63 eV off, against 1.03 eV for predicting no change, but among the metal oxides alone it was hardly better than predicting no change. Barriers for electrons failed the same check (1.6 eV off, no better than no change), and oxynitrides, the interface's own dipole and the other properties are unchecked.", "properties": {"barrier for holes": {"bar": "missed, with an error in a change of 0.63 eV, where 0.5 was allowed and predicting no change gives 1.03", "least_change_taken_as_resolved": "0.65 eV"}}, "failed": {"barrier for electrons": "an error in a change of 1.63 eV, against a bar of 0.50 and 1.60 for predicting no change"}}, "known_limit": "Against 12 measured cases on GaN and SiC, ten of this method's conduction edges were within about 0.8 eV, as often high as low. MgO's was about 3 eV too low, and that of an oxide of Al and Ti 1.5 eV too high. So a change in the barrier for electrons between insulators was no better than predicting none.", "caveats": ["By our own rule, a cell is partly crystallised if its cations' strongest Bragg peak is over half a perfect crystal's. Glassy ones have 0.15 to 0.4 of it, and some lie between.", "The hybrid's gaps of these glasses can miss those of real films by about 2 eV either way. Silica's is 9.9 eV against a measured 8.9 (Afanas'ev and Stesmans, 2000), and MgO's barriers on GaN are 2.3 eV for holes and 0.1 for electrons, against a measured 1.2 and 2.8 (Supardan and colleagues, 2019)."], "quench_ps": 14.1, "partly_crystallised": false, "strongest_bragg_peak_of_the_cations": 0.282, "barriers_ev": {"electrons": -0.971, "holes": 0.859}, "r2scan_gap_at_one_k_point_ev": 0.431, "largest_force_left_ev_angstrom": 0.497, "structure_from_learned_potential": {"lattice_angstrom": [[9.228, 5.328, 0.0], [-9.228, 5.328, 0.0], [0.0, 0.0, 48.069]], "sites_fractional": [["Si", 0.9983, 0.4988, 0.5694], ["Si", 0.1661, 0.8355, 0.57], ["Si", 0.9983, 0.0064, 0.5725], ["Si", 0.1689, 0.3376, 0.57], ["Si", 0.3336, 0.6701, 0.5698], ["Si", 0.3331, 0.1671, 0.5704], ["Si", 0.4988, 0.4992, 0.5698], ["Si", 0.6647, 0.8306, 0.5704], ["Si", 0.5023, 0.0057, 0.5703], ["Si", 0.6683, 0.3362, 0.5704], ["Si", 0.8351, 0.6686, 0.5702], ["Si", 0.8305, 0.166, 0.5694], ["C", 0.165, 0.6677, 0.5569], ["C", 0.3327, 0.0007, 0.5569], ["C", 0.1668, 0.1692, 0.5577], ["C", 0.334, 0.5029, 0.5569], ["C", 0.5008, 0.8362, 0.5573], ["C", 0.4999, 0.333, 0.5572], ["C", 0.6669, 0.6654, 0.557], ["C", 0.8313, 0.9993, 0.5574], ["C", 0.6672, 0.17, 0.5565], ["C", 0.8339, 0.5019, 0.5568], ["C", 0.0002, 0.8382, 0.558], ["C", 0.0003, 0.3333, 0.5569], ["Si", 0.1662, 0.6669, 0.5178], ["Si", 0.3331, 0.0, 0.5179], ["Si", 0.1663, 0.1667, 0.5182], ["Si", 0.3334, 0.5004, 0.5177], ["Si", 0.5003, 0.834, 0.518], ["Si", 0.4999, 0.333, 0.5179], ["Si", 0.6668, 0.6664, 0.5178], ["Si", 0.8331, 0.9996, 0.5181], ["Si", 0.6666, 0.1671, 0.5177], ["Si", 0.8332, 0.5003, 0.5177], ["Si", 0.0, 0.8347, 0.5183], ["Si", 0.0001, 0.3332, 0.5177], ["C", 0.1667, 0.5, 0.5047], ["C", 0.3333, 0.8333, 0.5047], ["C", 0.1667, 1.0, 0.5047], ["C", 0.3333, 0.3333, 0.5047], ["C", 0.5, 0.6667, 0.5047], ["C", 0.5, 0.1667, 0.5047], ["C", 0.6667, 0.5, 0.5047], ["C", 0.8333, 0.8333, 0.5047], ["C", 0.6667, 1.0, 0.5047], ["C", 0.8333, 0.3333, 0.5047], ["C", 0.0, 0.6667, 0.5047], ["C", 0.0, 0.1667, 0.5047], ["Si", 0.1667, 0.5, 0.4653], ["Si", 0.3333, 0.8333, 0.4653], ["Si", 0.1667, 1.0, 0.4653], ["Si", 0.3333, 0.3333, 0.4653], ["Si", 0.5, 0.6667, 0.4653], ["Si", 0.5, 0.1667, 0.4653], ["Si", 0.6667, 0.5, 0.4653], ["Si", 0.8333, 0.8333, 0.4653], ["Si", 0.6667, 1.0, 0.4653], ["Si", 0.8333, 0.3333, 0.4653], ["Si", 0.0, 0.6667, 0.4653], ["Si", 0.0, 0.1667, 0.4653], ["C", 0.1667, 0.6667, 0.4522], ["C", 0.3333, 0.0, 0.4522], ["C", 0.1667, 0.1667, 0.4522], ["C", 0.3333, 0.5, 0.4522], ["C", 0.5, 0.8333, 0.4522], ["C", 0.5, 0.3333, 0.4522], ["C", 0.6667, 0.6667, 0.4522], ["C", 0.8333, 0.0, 0.4522], ["C", 0.6667, 0.1667, 0.4522], ["C", 0.8333, 0.5, 0.4522], ["C", 0.0, 0.8333, 0.4522], ["C", 0.0, 0.3333, 0.4522], ["Si", 0.1667, 0.6667, 0.413], ["Si", 0.3333, 0.0, 0.413], ["Si", 0.1667, 0.1667, 0.413], ["Si", 0.3333, 0.5, 0.413], ["Si", 0.5, 0.8333, 0.413], ["Si", 0.5, 0.3333, 0.413], ["Si", 0.6667, 0.6667, 0.413], ["Si", 0.8333, 0.0, 0.413], ["Si", 0.6667, 0.1667, 0.413], ["Si", 0.8333, 0.5, 0.413], ["Si", 0.0, 0.8333, 0.413], ["Si", 0.0, 0.3333, 0.413], ["C", 1.0, 0.5, 0.4], ["C", 0.1667, 0.8333, 0.4], ["C", 0.0, 0.0, 0.4], ["C", 0.1667, 0.3333, 0.4], ["C", 0.3333, 0.6667, 0.4], ["C", 0.3333, 0.1667, 0.4], ["C", 0.5, 0.5, 0.4], ["C", 0.6667, 0.8333, 0.4], ["C", 0.5, 1.0, 0.4], ["C", 0.6667, 0.3333, 0.4], ["C", 0.8333, 0.6667, 0.4], ["C", 0.8333, 0.1667, 0.4], ["Si", 1.0, 0.5, 0.3606], ["Si", 0.1667, 0.8333, 0.3606], ["Si", 0.0, 0.0, 0.3606], ["Si", 0.1667, 0.3333, 0.3606], ["Si", 0.3333, 0.6667, 0.3606], ["Si", 0.3333, 0.1667, 0.3606], ["Si", 0.5, 0.5, 0.3606], ["Si", 0.6667, 0.8333, 0.3606], ["Si", 0.5, 1.0, 0.3606], ["Si", 0.6667, 0.3333, 0.3606], ["Si", 0.8333, 0.6667, 0.3606], ["Si", 0.8333, 0.1667, 0.3606], ["C", 0.1667, 0.6667, 0.3475], ["C", 0.3333, 0.0, 0.3475], ["C", 0.1667, 0.1667, 0.3475], ["C", 0.3333, 0.5, 0.3475], ["C", 0.5, 0.8333, 0.3475], ["C", 0.5, 0.3333, 0.3475], ["C", 0.6667, 0.6667, 0.3475], ["C", 0.8333, 0.0, 0.3475], ["C", 0.6667, 0.1667, 0.3475], ["C", 0.8333, 0.5, 0.3475], ["C", 0.0, 0.8333, 0.3475], ["C", 0.0, 0.3333, 0.3475], ["H", 0.1667, 0.6667, 0.3252], ["H", 0.3333, 0.0, 0.3252], ["H", 0.1667, 0.1667, 0.3252], ["H", 0.3333, 0.5, 0.3252], ["H", 0.5, 0.8333, 0.3252], ["H", 0.5, 0.3333, 0.3252], ["H", 0.6667, 0.6667, 0.3252], ["H", 0.8333, 0.0, 0.3252], ["H", 0.6667, 0.1667, 0.3252], ["H", 0.8333, 0.5, 0.3252], ["H", 0.0, 0.8333, 0.3252], ["H", 0.0, 0.3333, 0.3252], ["Si", 0.003, 0.5003, 0.9983], ["Si", 0.1673, 0.8316, 0.9978], ["Si", 0.9994, 0.0024, 0.9983], ["Si", 0.1707, 0.3387, 0.0013], ["Si", 0.3335, 0.6656, 0.0001], ["Si", 0.3358, 0.1706, 0.9995], ["Si", 0.4989, 0.4988, 0.0018], ["Si", 0.6665, 0.8351, 0.0008], ["Si", 0.5041, 0.007, 0.9992], ["Si", 0.6728, 0.3421, 0.9972], ["Si", 0.8334, 0.6685, 0.9983], ["Si", 0.8338, 0.1703, 0.001], ["C", 0.1664, 0.6671, 0.0128], ["C", 0.3326, 0.0006, 0.0123], ["C", 0.1664, 0.1679, 0.013], ["C", 0.3348, 0.5017, 0.0148], ["C", 0.5013, 0.8366, 0.0131], ["C", 0.503, 0.3342, 0.0135], ["C", 0.6676, 0.6679, 0.0127], ["C", 0.8338, 0.0015, 0.0131], ["C", 0.6693, 0.1728, 0.0131], ["C", 0.8381, 0.5055, 0.0121], ["C", 0.0005, 0.8353, 0.0117], ["C", 0.0019, 0.3358, 0.0133], ["Si", 0.1662, 0.6669, 0.0518], ["Si", 0.3329, 0.9998, 0.0516], ["Si", 0.1664, 0.1663, 0.0521], ["Si", 0.3339, 0.5002, 0.0531], ["Si", 0.5002, 0.8343, 0.0521], ["Si", 0.5007, 0.3333, 0.0522], ["Si", 0.6667, 0.6664, 0.0523], ["Si", 0.8336, 0.0002, 0.0523], ["Si", 0.6667, 0.1681, 0.052], ["Si", 0.8344, 0.501, 0.0515], ["Si", 0.0005, 0.8336, 0.0514], ["Si", 0.0002, 0.3342, 0.0524], ["C", 0.1667, 0.5, 0.0654], ["C", 0.3333, 0.8333, 0.0654], ["C", 0.1667, 1.0, 0.0654], ["C", 0.3333, 0.3333, 0.0654], ["C", 0.5, 0.6667, 0.0654], ["C", 0.5, 0.1667, 0.0654], ["C", 0.6667, 0.5, 0.0654], ["C", 0.8333, 0.8333, 0.0654], ["C", 0.6667, 1.0, 0.0654], ["C", 0.8333, 0.3333, 0.0654], ["C", 0.0, 0.6667, 0.0654], ["C", 0.0, 0.1667, 0.0654], ["Si", 0.1667, 0.5, 0.1048], ["Si", 0.3333, 0.8333, 0.1048], ["Si", 0.1667, 1.0, 0.1048], ["Si", 0.3333, 0.3333, 0.1048], ["Si", 0.5, 0.6667, 0.1048], ["Si", 0.5, 0.1667, 0.1048], ["Si", 0.6667, 0.5, 0.1048], ["Si", 0.8333, 0.8333, 0.1048], ["Si", 0.6667, 1.0, 0.1048], ["Si", 0.8333, 0.3333, 0.1048], ["Si", 0.0, 0.6667, 0.1048], ["Si", 0.0, 0.1667, 0.1048], ["C", 0.1667, 0.6667, 0.1179], ["C", 0.3333, 0.0, 0.1179], ["C", 0.1667, 0.1667, 0.1179], ["C", 0.3333, 0.5, 0.1179], ["C", 0.5, 0.8333, 0.1179], ["C", 0.5, 0.3333, 0.1179], ["C", 0.6667, 0.6667, 0.1179], ["C", 0.8333, 0.0, 0.1179], ["C", 0.6667, 0.1667, 0.1179], ["C", 0.8333, 0.5, 0.1179], ["C", 0.0, 0.8333, 0.1179], ["C", 0.0, 0.3333, 0.1179], ["Si", 0.1667, 0.6667, 0.1572], ["Si", 0.3333, 0.0, 0.1572], ["Si", 0.1667, 0.1667, 0.1572], ["Si", 0.3333, 0.5, 0.1572], ["Si", 0.5, 0.8333, 0.1572], ["Si", 0.5, 0.3333, 0.1572], ["Si", 0.6667, 0.6667, 0.1572], ["Si", 0.8333, 0.0, 0.1572], ["Si", 0.6667, 0.1667, 0.1572], ["Si", 0.8333, 0.5, 0.1572], ["Si", 0.0, 0.8333, 0.1572], ["Si", 0.0, 0.3333, 0.1572], ["C", 1.0, 0.5, 0.1701], ["C", 0.1667, 0.8333, 0.1701], ["C", 0.0, 0.0, 0.1701], ["C", 0.1667, 0.3333, 0.1701], ["C", 0.3333, 0.6667, 0.1701], ["C", 0.3333, 0.1667, 0.1701], ["C", 0.5, 0.5, 0.1701], ["C", 0.6667, 0.8333, 0.1701], ["C", 0.5, 1.0, 0.1701], ["C", 0.6667, 0.3333, 0.1701], ["C", 0.8333, 0.6667, 0.1701], ["C", 0.8333, 0.1667, 0.1701], ["Si", 1.0, 0.5, 0.2095], ["Si", 0.1667, 0.8333, 0.2095], ["Si", 0.0, 0.0, 0.2095], ["Si", 0.1667, 0.3333, 0.2095], ["Si", 0.3333, 0.6667, 0.2095], ["Si", 0.3333, 0.1667, 0.2095], ["Si", 0.5, 0.5, 0.2095], ["Si", 0.6667, 0.8333, 0.2095], ["Si", 0.5, 1.0, 0.2095], ["Si", 0.6667, 0.3333, 0.2095], ["Si", 0.8333, 0.6667, 0.2095], ["Si", 0.8333, 0.1667, 0.2095], ["C", 0.1667, 0.6667, 0.2226], ["C", 0.3333, 0.0, 0.2226], ["C", 0.1667, 0.1667, 0.2226], ["C", 0.3333, 0.5, 0.2226], ["C", 0.5, 0.8333, 0.2226], ["C", 0.5, 0.3333, 0.2226], ["C", 0.6667, 0.6667, 0.2226], ["C", 0.8333, 0.0, 0.2226], ["C", 0.6667, 0.1667, 0.2226], ["C", 0.8333, 0.5, 0.2226], ["C", 0.0, 0.8333, 0.2226], ["C", 0.0, 0.3333, 0.2226], ["H", 0.1667, 0.6667, 0.2449], ["H", 0.3333, 0.0, 0.2449], ["H", 0.1667, 0.1667, 0.2449], ["H", 0.3333, 0.5, 0.2449], ["H", 0.5, 0.8333, 0.2449], ["H", 0.5, 0.3333, 0.2449], ["H", 0.6667, 0.6667, 0.2449], ["H", 0.8333, 0.0, 0.2449], ["H", 0.6667, 0.1667, 0.2449], ["H", 0.8333, 0.5, 0.2449], ["H", 0.0, 0.8333, 0.2449], ["H", 0.0, 0.3333, 0.2449], ["La", 0.6746, 0.5393, 0.9134], ["La", 0.9785, 0.0669, 0.8908], ["O", 0.535, 0.5072, 0.7159], ["O", 0.4962, 0.4957, 0.6036], ["O", 0.9976, 0.824, 0.848], ["N", 0.7492, 0.945, 0.6643], ["O", 0.73, 0.3457, 0.7824], ["O", 0.4983, 0.7572, 0.706], ["Zn", 0.3807, 0.3759, 0.9557], ["O", 0.7981, 0.3552, 0.8423], ["Zn", 0.0079, 0.1727, 0.8185], ["Zn", 0.3342, 0.4185, 0.7692], ["O", 0.0749, 0.5867, 0.8156], ["Zn", 0.9947, 0.6586, 0.9462], ["O", 0.2959, 0.5113, 0.655], ["O", 0.2832, 0.8166, 0.7635], ["Zn", 0.189, 0.0859, 0.6939], ["N", 0.3282, 0.653, 0.9658], ["O", 0.6742, 0.3396, 0.6044], ["O", 0.8279, 0.1646, 0.6032], ["Zn", 0.1071, 0.4455, 0.6791], ["La", 0.2165, 0.0232, 0.8356], ["N", 0.4497, 0.7947, 0.9171], ["N", 0.3585, 0.1203, 0.7171], ["Zn", 0.9062, 0.4037, 0.8077], ["O", 0.8046, 0.4286, 0.7106], ["O", 0.1809, 0.9717, 0.6623], ["Zn", 0.5179, 0.4471, 0.678], ["O", 0.6687, 0.6186, 0.6613], ["O", 0.6727, 0.8343, 0.9662], ["O", 0.7464, 0.9047, 0.7445], ["La", 0.5807, 0.3271, 0.7405], ["O", 0.3995, 0.2874, 0.6564], ["O", 0.7986, 0.6613, 0.8054], ["Zn", 0.7872, 0.318, 0.6795], ["O", 0.829, 0.6751, 0.9639], ["Zn", 0.4052, 0.6974, 0.6705], ["La", 0.6492, 0.6924, 0.7751], ["O", 0.0463, 0.284, 0.9143], ["N", 0.9993, 0.0238, 0.6084], ["Zn", 0.1684, 0.5318, 0.6266], ["Zn", 0.3404, 0.3839, 0.6301], ["O", 0.5021, 0.0181, 0.6039], ["O", 0.4374, 0.5017, 0.9246], ["O", 0.9036, 0.227, 0.7953], ["O", 0.5127, 0.4253, 0.7772], ["Zn", 0.6578, 0.9966, 0.946], ["O", 0.3917, 0.6171, 0.7638], ["O", 0.1422, 0.7628, 0.7132], ["La", 0.8129, 0.3088, 0.9282], ["O", 0.1747, 0.3526, 0.6046], ["Zn", 0.3489, 0.8506, 0.6213], ["N", 0.3371, 0.1831, 0.9639], ["Zn", 0.988, 0.6584, 0.6249], ["N", 0.9479, 0.2937, 0.6577], ["Zn", 0.4302, 0.2045, 0.8823], ["Zn", 0.0184, 0.1878, 0.9499], ["N", 0.6142, 0.188, 0.6587], ["Zn", 0.5021, 0.2125, 0.6282], ["La", 0.3641, 0.8759, 0.8819], ["La", 0.0202, 0.7253, 0.7849], ["O", 0.8587, 0.7283, 0.7393], ["O", 0.182, 0.3512, 0.9674], ["La", 0.7437, 0.7697, 0.8477], ["O", 0.6606, 0.1547, 0.7338], ["O", 0.8838, 0.0575, 0.8474], ["O", 0.1847, 0.6462, 0.8834], ["Zn", 0.6614, 0.6429, 0.6233], ["Zn", 0.244, 0.9416, 0.7377], ["N", 0.166, 0.8267, 0.9613], ["Zn", 0.3502, 0.8353, 0.9501], ["Zn", 0.6154, 0.0087, 0.6582], ["O", 0.2247, 0.0865, 0.8832], ["O", 0.3967, 0.865, 0.6599], ["Zn", 0.1924, 0.8065, 0.6749], ["O", 0.3282, 0.6756, 0.6036], ["N", 0.785, 0.8101, 0.903], ["Zn", 0.5077, 0.1875, 0.9486], ["La", 0.3599, 0.7135, 0.8112], ["O", 0.1084, 0.9725, 0.7659], ["O", 0.1651, 0.8349, 0.6047], ["Zn", 0.94, 0.6224, 0.7213], ["La", 0.9686, 0.597, 0.8614], ["Zn", 0.501, 0.6861, 0.9456], ["O", 0.5756, 0.9148, 0.7943], ["O", 0.991, 0.4911, 0.6037], ["La", 0.6146, 0.4108, 0.8216], ["O", 0.7617, 0.073, 0.9117], ["N", 0.6811, 0.3574, 0.9624], ["La", 0.214, 0.5297, 0.9237], ["O", 0.193, 0.2047, 0.8118], ["N", 0.1738, 0.4668, 0.7169], ["Zn", 0.817, 0.939, 0.6285], ["O", 0.9075, 0.5546, 0.9119], ["Zn", 0.0046, 0.2047, 0.6253], ["N", 0.5098, 0.0164, 0.964], ["O", 0.6606, 0.8124, 0.6041], ["Zn", 0.9131, 0.1167, 0.6801], ["O", 0.0892, 0.6263, 0.6537], ["O", 0.4765, 0.1799, 0.844], ["O", 0.0036, 0.4927, 0.9642], ["Zn", 0.1555, 0.0089, 0.6254], ["Zn", 0.1824, 0.1705, 0.7724], ["Zn", 0.385, 0.5592, 0.7208], ["La", 0.5347, 0.9218, 0.7462], ["Zn", 0.1537, 0.2825, 0.7279], ["O", 0.5711, 0.8909, 0.8595], ["Zn", 0.9504, 0.9508, 0.7403], ["Zn", 0.6361, 0.8697, 0.8976], ["O", 0.3313, 0.166, 0.6045], ["Zn", 0.1749, 0.0058, 0.9521], ["Zn", 0.4591, 0.1335, 0.6842], ["Zn", 0.8107, 0.3052, 0.6267], ["Zn", 0.8411, 0.8467, 0.9422], ["La", 0.7263, 0.7715, 0.6989], ["O", 0.8388, 0.6684, 0.6045], ["O", 0.9981, 0.5463, 0.7561], ["N", 0.0281, 0.1003, 0.7096], ["O", 0.8396, 0.1719, 0.967], ["La", 0.885, 0.2985, 0.7497], ["O", 0.5714, 0.2638, 0.9089], ["O", 0.3091, 0.8697, 0.8339], ["N", 0.9982, 0.0066, 0.962], ["La", 0.6719, 0.0928, 0.83], ["O", 0.6985, 0.5477, 0.8652], ["O", 0.5362, 0.6408, 0.8197], ["Zn", 0.1946, 0.6351, 0.7396]]}, "structure_after_r2scan": {"lattice_angstrom": [[9.228, 5.328, 0.0], [-9.228, 5.328, 0.0], [0.0, 0.0, 48.069]], "sites_fractional": [["Si", 0.9975, 0.4965, 0.5688], ["Si", 0.1647, 0.8321, 0.5702], ["Si", 0.9965, 0.0023, 0.5733], ["Si", 0.1656, 0.334, 0.5699], ["Si", 0.3324, 0.666, 0.5694], ["Si", 0.3322, 0.1647, 0.571], ["Si", 0.4948, 0.4938, 0.5701], ["Si", 0.6619, 0.8275, 0.5701], ["Si", 0.5004, 0.0005, 0.5694], ["Si", 0.6692, 0.3342, 0.5701], ["Si", 0.8313, 0.6652, 0.5707], ["Si", 0.829, 0.1628, 0.5696], ["C", 0.1644, 0.6654, 0.557], ["C", 0.3311, 0.9983, 0.5573], ["C", 0.1653, 0.1658, 0.5584], ["C", 0.3316, 0.4988, 0.5568], ["C", 0.4989, 0.8327, 0.5569], ["C", 0.499, 0.3299, 0.5575], ["C", 0.6637, 0.6617, 0.5574], ["C", 0.8303, 0.9965, 0.5578], ["C", 0.6659, 0.1668, 0.5566], ["C", 0.8333, 0.5008, 0.5569], ["C", 0.9981, 0.8346, 0.5587], ["C", 0.9979, 0.3302, 0.5568], ["Si", 0.1662, 0.6667, 0.5177], ["Si", 0.3327, 0.9997, 0.5179], ["Si", 0.1662, 0.1661, 0.5184], ["Si", 0.333, 0.4997, 0.5177], ["Si", 0.5, 0.8334, 0.5177], ["Si", 0.4997, 0.3324, 0.518], ["Si", 0.6662, 0.6655, 0.518], ["Si", 0.8331, 0.9992, 0.5182], ["Si", 0.6665, 0.1666, 0.5176], ["Si", 0.8331, 0.5002, 0.5177], ["Si", 0.9995, 0.834, 0.5185], ["Si", 0.9997, 0.3326, 0.5176], ["C", 0.1667, 0.5, 0.5047], ["C", 0.3333, 0.8333, 0.5047], ["C", 0.1667, 1.0, 0.5047], ["C", 0.3333, 0.3333, 0.5047], ["C", 0.5, 0.6667, 0.5047], ["C", 0.5, 0.1667, 0.5047], ["C", 0.6667, 0.5, 0.5047], ["C", 0.8333, 0.8333, 0.5047], ["C", 0.6667, 1.0, 0.5047], ["C", 0.8333, 0.3333, 0.5047], ["C", 0.0, 0.6667, 0.5047], ["C", 0.0, 0.1667, 0.5047], ["Si", 0.1667, 0.5, 0.4653], ["Si", 0.3333, 0.8333, 0.4653], ["Si", 0.1667, 1.0, 0.4653], ["Si", 0.3333, 0.3333, 0.4653], ["Si", 0.5, 0.6667, 0.4653], ["Si", 0.5, 0.1667, 0.4653], ["Si", 0.6667, 0.5, 0.4653], ["Si", 0.8333, 0.8333, 0.4653], ["Si", 0.6667, 1.0, 0.4653], ["Si", 0.8333, 0.3333, 0.4653], ["Si", 0.0, 0.6667, 0.4653], ["Si", 0.0, 0.1667, 0.4653], ["C", 0.1667, 0.6667, 0.4522], ["C", 0.3333, 0.0, 0.4522], ["C", 0.1667, 0.1667, 0.4522], ["C", 0.3333, 0.5, 0.4522], ["C", 0.5, 0.8333, 0.4522], ["C", 0.5, 0.3333, 0.4522], ["C", 0.6667, 0.6667, 0.4522], ["C", 0.8333, 0.0, 0.4522], ["C", 0.6667, 0.1667, 0.4522], ["C", 0.8333, 0.5, 0.4522], ["C", 0.0, 0.8333, 0.4522], ["C", 0.0, 0.3333, 0.4522], ["Si", 0.1667, 0.6667, 0.413], ["Si", 0.3333, 0.0, 0.413], ["Si", 0.1667, 0.1667, 0.413], ["Si", 0.3333, 0.5, 0.413], ["Si", 0.5, 0.8333, 0.413], ["Si", 0.5, 0.3333, 0.413], ["Si", 0.6667, 0.6667, 0.413], ["Si", 0.8333, 0.0, 0.413], ["Si", 0.6667, 0.1667, 0.413], ["Si", 0.8333, 0.5, 0.413], ["Si", 0.0, 0.8333, 0.413], ["Si", 0.0, 0.3333, 0.413], ["C", 1.0, 0.5, 0.4], ["C", 0.1667, 0.8333, 0.4], ["C", 0.0, 0.0, 0.4], ["C", 0.1667, 0.3333, 0.4], ["C", 0.3333, 0.6667, 0.4], ["C", 0.3333, 0.1667, 0.4], ["C", 0.5, 0.5, 0.4], ["C", 0.6667, 0.8333, 0.4], ["C", 0.5, 1.0, 0.4], ["C", 0.6667, 0.3333, 0.4], ["C", 0.8333, 0.6667, 0.4], ["C", 0.8333, 0.1667, 0.4], ["Si", 1.0, 0.5, 0.3606], ["Si", 0.1667, 0.8333, 0.3606], ["Si", 0.0, 0.0, 0.3606], ["Si", 0.1667, 0.3333, 0.3606], ["Si", 0.3333, 0.6667, 0.3606], ["Si", 0.3333, 0.1667, 0.3606], ["Si", 0.5, 0.5, 0.3606], ["Si", 0.6667, 0.8333, 0.3606], ["Si", 0.5, 1.0, 0.3606], ["Si", 0.6667, 0.3333, 0.3606], ["Si", 0.8333, 0.6667, 0.3606], ["Si", 0.8333, 0.1667, 0.3606], ["C", 0.1667, 0.6667, 0.3475], ["C", 0.3333, 0.0, 0.3475], ["C", 0.1667, 0.1667, 0.3475], ["C", 0.3333, 0.5, 0.3475], ["C", 0.5, 0.8333, 0.3475], ["C", 0.5, 0.3333, 0.3475], ["C", 0.6667, 0.6667, 0.3475], ["C", 0.8333, 0.0, 0.3475], ["C", 0.6667, 0.1667, 0.3475], ["C", 0.8333, 0.5, 0.3475], ["C", 0.0, 0.8333, 0.3475], ["C", 0.0, 0.3333, 0.3475], ["H", 0.1667, 0.6667, 0.3252], ["H", 0.3333, 0.0, 0.3252], ["H", 0.1667, 0.1667, 0.3252], ["H", 0.3333, 0.5, 0.3252], ["H", 0.5, 0.8333, 0.3252], ["H", 0.5, 0.3333, 0.3252], ["H", 0.6667, 0.6667, 0.3252], ["H", 0.8333, 0.0, 0.3252], ["H", 0.6667, 0.1667, 0.3252], ["H", 0.8333, 0.5, 0.3252], ["H", 0.0, 0.8333, 0.3252], ["H", 0.0, 0.3333, 0.3252], ["Si", 0.0036, 0.499, 0.9986], ["Si", 0.1673, 0.8307, 0.998], ["Si", 0.9986, 0.0015, 0.9983], ["Si", 0.1701, 0.3367, 0.001], ["Si", 0.3346, 0.6677, 1.0], ["Si", 0.3331, 0.1684, 0.9995], ["Si", 0.5013, 0.5005, 0.0075], ["Si", 0.6671, 0.8366, 0.0004], ["Si", 0.505, 0.0069, 0.9991], ["Si", 0.6742, 0.3412, 0.9975], ["Si", 0.8346, 0.6676, 0.9981], ["Si", 0.8333, 0.1689, 0.0007], ["C", 0.1671, 0.6664, 0.0127], ["C", 0.3334, 0.0006, 0.0121], ["C", 0.1663, 0.1673, 0.0128], ["C", 0.3353, 0.5016, 0.0143], ["C", 0.502, 0.8366, 0.013], ["C", 0.5024, 0.3335, 0.013], ["C", 0.6692, 0.6691, 0.0126], ["C", 0.8337, 0.001, 0.0129], ["C", 0.6695, 0.1725, 0.0131], ["C", 0.8384, 0.5049, 0.0121], ["C", 0.0004, 0.8346, 0.0115], ["C", 0.0024, 0.3346, 0.0131], ["Si", 0.1663, 0.6671, 0.0518], ["Si", 0.3327, 0.9994, 0.0516], ["Si", 0.1657, 0.1656, 0.0521], ["Si", 0.3331, 0.5002, 0.0535], ["Si", 0.5004, 0.8348, 0.0521], ["Si", 0.5003, 0.3324, 0.0528], ["Si", 0.6678, 0.6675, 0.053], ["Si", 0.8334, 0.0004, 0.0522], ["Si", 0.6673, 0.1679, 0.052], ["Si", 0.8349, 0.5009, 0.0515], ["Si", 0.0006, 0.8333, 0.0514], ["Si", 0.9999, 0.3334, 0.0522], ["C", 0.1667, 0.5, 0.0654], ["C", 0.3333, 0.8333, 0.0654], ["C", 0.1667, 1.0, 0.0654], ["C", 0.3333, 0.3333, 0.0654], ["C", 0.5, 0.6667, 0.0654], ["C", 0.5, 0.1667, 0.0654], ["C", 0.6667, 0.5, 0.0654], ["C", 0.8333, 0.8333, 0.0654], ["C", 0.6667, 1.0, 0.0654], ["C", 0.8333, 0.3333, 0.0654], ["C", 0.0, 0.6667, 0.0654], ["C", 0.0, 0.1667, 0.0654], ["Si", 0.1667, 0.5, 0.1048], ["Si", 0.3333, 0.8333, 0.1048], ["Si", 0.1667, 1.0, 0.1048], ["Si", 0.3333, 0.3333, 0.1048], ["Si", 0.5, 0.6667, 0.1048], ["Si", 0.5, 0.1667, 0.1048], ["Si", 0.6667, 0.5, 0.1048], ["Si", 0.8333, 0.8333, 0.1048], ["Si", 0.6667, 1.0, 0.1048], ["Si", 0.8333, 0.3333, 0.1048], ["Si", 0.0, 0.6667, 0.1048], ["Si", 0.0, 0.1667, 0.1048], ["C", 0.1667, 0.6667, 0.1179], ["C", 0.3333, 0.0, 0.1179], ["C", 0.1667, 0.1667, 0.1179], ["C", 0.3333, 0.5, 0.1179], ["C", 0.5, 0.8333, 0.1179], ["C", 0.5, 0.3333, 0.1179], ["C", 0.6667, 0.6667, 0.1179], ["C", 0.8333, 0.0, 0.1179], ["C", 0.6667, 0.1667, 0.1179], ["C", 0.8333, 0.5, 0.1179], ["C", 0.0, 0.8333, 0.1179], ["C", 0.0, 0.3333, 0.1179], ["Si", 0.1667, 0.6667, 0.1572], ["Si", 0.3333, 0.0, 0.1572], ["Si", 0.1667, 0.1667, 0.1572], ["Si", 0.3333, 0.5, 0.1572], ["Si", 0.5, 0.8333, 0.1572], ["Si", 0.5, 0.3333, 0.1572], ["Si", 0.6667, 0.6667, 0.1572], ["Si", 0.8333, 0.0, 0.1572], ["Si", 0.6667, 0.1667, 0.1572], ["Si", 0.8333, 0.5, 0.1572], ["Si", 0.0, 0.8333, 0.1572], ["Si", 0.0, 0.3333, 0.1572], ["C", 1.0, 0.5, 0.1701], ["C", 0.1667, 0.8333, 0.1701], ["C", 0.0, 0.0, 0.1701], ["C", 0.1667, 0.3333, 0.1701], ["C", 0.3333, 0.6667, 0.1701], ["C", 0.3333, 0.1667, 0.1701], ["C", 0.5, 0.5, 0.1701], ["C", 0.6667, 0.8333, 0.1701], ["C", 0.5, 1.0, 0.1701], ["C", 0.6667, 0.3333, 0.1701], ["C", 0.8333, 0.6667, 0.1701], ["C", 0.8333, 0.1667, 0.1701], ["Si", 1.0, 0.5, 0.2095], ["Si", 0.1667, 0.8333, 0.2095], ["Si", 0.0, 0.0, 0.2095], ["Si", 0.1667, 0.3333, 0.2095], ["Si", 0.3333, 0.6667, 0.2095], ["Si", 0.3333, 0.1667, 0.2095], ["Si", 0.5, 0.5, 0.2095], ["Si", 0.6667, 0.8333, 0.2095], ["Si", 0.5, 1.0, 0.2095], ["Si", 0.6667, 0.3333, 0.2095], ["Si", 0.8333, 0.6667, 0.2095], ["Si", 0.8333, 0.1667, 0.2095], ["C", 0.1667, 0.6667, 0.2226], ["C", 0.3333, 0.0, 0.2226], ["C", 0.1667, 0.1667, 0.2226], ["C", 0.3333, 0.5, 0.2226], ["C", 0.5, 0.8333, 0.2226], ["C", 0.5, 0.3333, 0.2226], ["C", 0.6667, 0.6667, 0.2226], ["C", 0.8333, 0.0, 0.2226], ["C", 0.6667, 0.1667, 0.2226], ["C", 0.8333, 0.5, 0.2226], ["C", 0.0, 0.8333, 0.2226], ["C", 0.0, 0.3333, 0.2226], ["H", 0.1667, 0.6667, 0.2449], ["H", 0.3333, 0.0, 0.2449], ["H", 0.1667, 0.1667, 0.2449], ["H", 0.3333, 0.5, 0.2449], ["H", 0.5, 0.8333, 0.2449], ["H", 0.5, 0.3333, 0.2449], ["H", 0.6667, 0.6667, 0.2449], ["H", 0.8333, 0.0, 0.2449], ["H", 0.6667, 0.1667, 0.2449], ["H", 0.8333, 0.5, 0.2449], ["H", 0.0, 0.8333, 0.2449], ["H", 0.0, 0.3333, 0.2449], ["La", 0.6829, 0.5394, 0.9128], ["La", 0.981, 0.0737, 0.8904], ["O", 0.5222, 0.4896, 0.7174], ["O", 0.4859, 0.4819, 0.6041], ["O", 0.0167, 0.791, 0.8405], ["N", 0.7264, 0.9304, 0.6644], ["O", 0.6597, 0.2381, 0.7799], ["O", 0.4798, 0.7291, 0.7076], ["Zn", 0.3544, 0.3467, 0.9492], ["O", 0.808, 0.3538, 0.8349], ["Zn", 0.0164, 0.1414, 0.8094], ["Zn", 0.3389, 0.4095, 0.7837], ["O", 0.1092, 0.5752, 0.8179], ["Zn", 0.9921, 0.654, 0.9469], ["O", 0.2739, 0.4932, 0.6555], ["O", 0.2615, 0.7914, 0.7627], ["Zn", 0.1533, 0.0607, 0.6946], ["N", 0.3313, 0.6544, 0.9654], ["O", 0.6807, 0.3373, 0.6043], ["O", 0.8262, 0.1608, 0.6037], ["Zn", 0.0954, 0.4501, 0.6786], ["La", 0.2149, 0.0253, 0.8346], ["N", 0.4659, 0.8044, 0.9173], ["N", 0.2989, 0.1008, 0.7263], ["Zn", 0.9548, 0.3951, 0.807], ["O", 0.7898, 0.4048, 0.7127], ["O", 0.1925, 0.9622, 0.6645], ["Zn", 0.4603, 0.4326, 0.6801], ["O", 0.5849, 0.6106, 0.6604], ["O", 0.6728, 0.8315, 0.9658], ["O", 0.727, 0.8871, 0.743], ["La", 0.5511, 0.292, 0.7386], ["O", 0.3213, 0.2579, 0.6646], ["O", 0.7932, 0.6462, 0.8028], ["Zn", 0.7545, 0.2876, 0.6806], ["O", 0.8268, 0.6715, 0.9635], ["Zn", 0.4316, 0.6801, 0.6671], ["La", 0.6409, 0.6707, 0.7729], ["O", 0.0497, 0.29, 0.9147], ["N", 0.9948, 0.0151, 0.61], ["Zn", 0.1699, 0.5279, 0.6257], ["Zn", 0.3272, 0.3634, 0.63], ["O", 0.5, 0.0067, 0.6035], ["O", 0.4442, 0.5012, 0.9254], ["O", 0.8983, 0.204, 0.7934], ["O", 0.5163, 0.4086, 0.7761], ["Zn", 0.6431, 0.9805, 0.9422], ["O", 0.3669, 0.583, 0.7672], ["O", 0.1158, 0.7272, 0.7133], ["La", 0.8114, 0.3011, 0.9292], ["O", 0.1669, 0.345, 0.6047], ["Zn", 0.3478, 0.8391, 0.6214], ["N", 0.3349, 0.1768, 0.9636], ["Zn", 0.985, 0.6539, 0.6237], ["N", 0.9293, 0.2837, 0.6595], ["Zn", 0.4215, 0.2057, 0.8832], ["Zn", 0.0159, 0.1878, 0.9504], ["N", 0.5779, 0.1717, 0.6605], ["Zn", 0.5144, 0.1806, 0.6228], ["La", 0.3868, 0.885, 0.8806], ["La", 0.0295, 0.7189, 0.7912], ["O", 0.8422, 0.7137, 0.7377], ["O", 0.1852, 0.3511, 0.967], ["La", 0.7603, 0.7632, 0.8456], ["O", 0.6325, 0.1175, 0.7244], ["O", 0.9482, 0.0367, 0.8426], ["O", 0.2066, 0.6558, 0.8814], ["Zn", 0.6477, 0.6392, 0.6227], ["Zn", 0.2136, 0.8997, 0.736], ["N", 0.1641, 0.8229, 0.9612], ["Zn", 0.3491, 0.8363, 0.95], ["Zn", 0.5912, 0.9977, 0.662], ["O", 0.2167, 0.0838, 0.8818], ["O", 0.3851, 0.8332, 0.66], ["Zn", 0.191, 0.7794, 0.6762], ["O", 0.3295, 0.669, 0.6032], ["N", 0.7951, 0.8081, 0.9014], ["Zn", 0.5074, 0.185, 0.9487], ["La", 0.3719, 0.7026, 0.8164], ["O", 0.0622, 0.9471, 0.7734], ["O", 0.1647, 0.8306, 0.6054], ["Zn", 0.9179, 0.5948, 0.7256], ["La", 0.9746, 0.5767, 0.862], ["Zn", 0.5022, 0.6852, 0.9455], ["O", 0.5737, 0.8841, 0.7918], ["O", 0.9927, 0.4902, 0.6033], ["La", 0.6175, 0.405, 0.8215], ["O", 0.7607, 0.072, 0.9089], ["N", 0.6798, 0.3554, 0.9626], ["La", 0.2108, 0.5358, 0.9239], ["O", 0.2172, 0.2219, 0.7978], ["N", 0.1567, 0.4528, 0.7181], ["Zn", 0.8045, 0.9396, 0.6282], ["O", 0.9177, 0.5472, 0.9118], ["Zn", 0.0011, 0.1974, 0.6261], ["N", 0.5121, 0.0156, 0.9636], ["O", 0.6529, 0.8092, 0.6039], ["Zn", 0.8857, 0.1032, 0.6802], ["O", 0.073, 0.6101, 0.6537], ["O", 0.4675, 0.1885, 0.8445], ["O", 0.0051, 0.4905, 0.9643], ["Zn", 0.1525, 0.9994, 0.6262], ["Zn", 0.2143, 0.1332, 0.7606], ["Zn", 0.3669, 0.5363, 0.7252], ["La", 0.5118, 0.8953, 0.7445], ["Zn", 0.1155, 0.2645, 0.7205], ["O", 0.5805, 0.8795, 0.8555], ["Zn", 0.9297, 0.9322, 0.744], ["Zn", 0.6434, 0.8602, 0.8949], ["O", 0.3337, 0.1625, 0.6059], ["Zn", 0.169, 0.999, 0.9521], ["Zn", 0.3942, 0.1242, 0.674], ["Zn", 0.8291, 0.3177, 0.6259], ["Zn", 0.8417, 0.8466, 0.9417], ["La", 0.7136, 0.7594, 0.6994], ["O", 0.8291, 0.6625, 0.6056], ["O", 0.9664, 0.5089, 0.7629], ["N", 0.9928, 0.0716, 0.7107], ["O", 0.8367, 0.1682, 0.9666], ["La", 0.8415, 0.2593, 0.7488], ["O", 0.5666, 0.2621, 0.9089], ["O", 0.3406, 0.8985, 0.8299], ["N", 0.9969, 0.0066, 0.9617], ["La", 0.6461, 0.0867, 0.8203], ["O", 0.7201, 0.5469, 0.8644], ["O", 0.5262, 0.5988, 0.8205], ["Zn", 0.1646, 0.5963, 0.7449]]}, "definitions": "The barrier for holes is the channel's valence edge less the insulator's, and that for electrons is the insulator's conduction edge less the channel's. By our own rule, the glass's valence edge passes over one filled level for every 20 anions, which in oxides usually puts it 0.2 to 0.7 eV under the highest, and with nitrogen can put it further. Its conduction edge passes over up to as many empty levels that are spread over fewer than ten atoms.", "run_times": ["r²SCAN and HSE06 on the channel's crystal (8 atoms): 8 s on 16 vCPUs (Intel Xeon).", "melt, quench and vibrations of the glass with PET-MAD, 6 runs (123 atoms): 1,294 to 2,253 s each on 4 vCPUs (Intel Xeon).", "r²SCAN relaxation of the glass in the DFT code, 6 runs (123 atoms): 204 to 698 s each on 16 vCPUs (AMD EPYC, Intel Xeon).", "levels of the glass in the DFT code, once with HSE06 and twice with dielectric-dependent PBE0, 6 runs (123 atoms): 551 to 966 s each on 16 vCPUs (AMD EPYC, Intel Xeon).", "melt and quench of the insulator on the channel with PET-MAD, 10 runs (295 atoms): 627 to 1,708 s each on 16 vCPUs (AMD EPYC, Intel Xeon).", "r²SCAN relaxation of the stack in the DFT code, 10 runs (391 atoms): 242 to 934 s each on 16 vCPUs (AMD EPYC, Intel Xeon)."]}